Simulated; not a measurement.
{"formula": "Sr6PdAu5", "space_group": "Cmmm", "property": "orbital make-up of the electronic states", "method": {"name": "r²SCAN, with Löwdin's projections of the states", "program": "our DFT code", "known_error": "In our tests on 61 crystals, our DFT code and VASP agreed within 0.05 eV on a centre and 1 point on a share nine times in ten, but another choice of orbitals often changes a share by 10 to 60% of itself, and typically moves a centre by 0.1 eV, or by 0.3 for an early metal's d and 0.7 for a metal's p."}, "notes": ["Our DFT code projects the states on free atoms' orbitals, made orthogonal by Löwdin's method, and our own script averages over energy, so counts and shares are approximate.", "A shell's centre is the mean energy of the middle 80% of its filled states, over all its element's atoms, and its marks are the means around their 10% and 90% points. Its count includes its share of the bonds, so a formally empty shell has one too.", "Energies are from the Fermi level, and states are counted down to −12 eV. A shell may have gaps between its marks, so its centre is a mean and needn't be a level. Weight in a distant band can pull a mark far out, and the centre too.", "Densities of states are of both spins, and are converged to about 5%, except beside narrow peaks and in dips. Those at the Fermi level are averaged over about 0.1 eV, so beside a steep edge they take in its tail.", "The rest of the states lies in shells that aren't named, such as most elements' outer s, or in no orbital, as between the atoms. Most metals' empty p shells aren't projected on, so their neighbours' counts and shares take in part of that weight.", "The empty d shell of Sr is projected on for the shares, and not for the counts.", "The d shell of Sr is wide enough to take in part of the neighbours' states, so its weight at the Fermi level can be too high.", "These states are calculated without spin–orbit coupling, which would split Au 5d."], "values": {"filled_shells": {"Pd 4d": {"electrons_per_atom": 9.7, "centre_eV": -2.52, "lower_mark_eV": -2.8, "upper_mark_eV": -2.2}, "Au 5d": {"electrons_per_atom": 9.9, "centre_eV": -4.67, "lower_mark_eV": -5.0, "upper_mark_eV": -4.2}}, "states_at_the_fermi_level_per_eV_per_atom": 0.62, "mean_states_per_eV_per_atom_in_ranges_from_the_fermi_level": {"−1.5 to 0 eV": 0.28, "−0.3 to 0 eV": 0.59, "0 to 0.3 eV": 0.67, "0 to 1.5 eV": 0.59}, "shares_at_the_fermi_level_percent": {"Sr 4d": 65, "Au 5d": 3, "Pd 4d": 1, "the rest": 31}, "states_at_the_fermi_level_per_eV_per_atom_of_its_element": {"Sr 4d": 0.81, "Pd 4d": 0.11, "Au 5d": 0.044}}, "structure": {"cell": {"a": 5.35, "b": 16.052, "c": 7.6}, "sites": [["Sr", "4k", 0, 0, 0.2481], ["Sr", "8n", 0, 0.3345, 0.2486], ["Pd", "2b", 0.5, 0, 0], ["Au", "2c", 0.5, 0, 0.5], ["Au", "4i", 0, 0.1647, 0], ["Au", "4j", 0, 0.1674, 0.5]], "relaxed_in": "r²SCAN", "starting_structure": "a calculated one from the Alexandria database"}, "ground_state": {"method": "r²SCAN", "program": "our DFT code", "energy_above_hull_meV_per_atom": 65, "magnetic_order": "none"}, "notes_on_the_results": {"notes": ["Within 1.5 eV of the Fermi level the density of states, per eV and atom and averaged over about 0.1 eV, is highest (0.70) at +0.30 eV. Within 1.5 eV of the Fermi level it is lowest (0.12) at −1.30 eV."]}, "run_times": {"this_property": ["Our DFT code, r²SCAN single point with density of states, 2 runs (12 atoms, 245 k-points, 1,521-point k-mesh for the density of states): 41 to 43 s each on 16 vCPUs (AMD EPYC).", "Of these, the runs added for the analysis of the shells (methods run: r²SCAN) used 11 vCPU-minutes.", "Of these, the runs added for the analysis of the Fermi level (methods run: r²SCAN) used 11 vCPU-minutes.", "A calculation may also rest on runs that weren't added for it."]}}